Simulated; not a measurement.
{"material": "amorphous B₅₆Ge₃₈Si₆ oxide", "family": "silicate glasses and oxynitrides", "design": {"base": "B", "second": "Ge", "second_percent": 38, "third": "Si", "third_percent": 6, "fourth": null, "fourth_percent": 0, "nitrogen": 0}, "nominal_atomic_percent": {"B": 20.59, "Ge": 13.97, "O": 63.24, "Si": 2.21}, "method": "One cell of this glass, which learned potentials quenched from the melt and DFT then relaxed. One cell's values scatter about the glass's. Springs kept the hot anions from pairing. So fast a quench leaves more disorder than a real glass has, and the composition may really crystallise or unmix. VASP then calculated the cells in r²SCAN+rVV10 at one k-point, without spin. A cell counts as relaxed if no force is over 0.15 eV/Å. A learned potential proposes how the ions follow a strain or a field, and directions in which it slides are pinned. That can leave one cell's modulus a fifth too high. The moduli are Voigt's averages, an upper bound. Neighbours are counted within 1.32 times the cation's usual distance to its three nearest anions, and their means are over the cations. The mean bond length averages each kind of bond's median. The formation energy is from the elements' crystals and molecules, whose runs had their own cutoff and k-meshes, with no correction. The electrons' responses are plain r²SCAN's. The spectrum is of independent electrons on a finer mesh, with the empty bands raised by HSE06's shift. Tauc's line is fitted where α is 30,000 to 200,000 per cm, and no gap is given where it ends well below the cells' lowest transitions. The index is at 633 nm, from ε∞ in a finite field, with that spectrum's dispersion.", "check_against_measurements": {"summary": "Against measurements on dense films and bulk glasses of oxides and oxynitrides, this method's mean error, and its root-mean-square error in a change, were: density 1% low and 5% (45 cases); Young's modulus 18% low and 21% (29 cases); index 1% high and 3% (34 cases); dielectric constant κ 3% low and 37% (76 cases); Tauc gap 13% low and 23% (31 cases, and 1 with no value). Over amorphous materials of all sorts, they were 1% high and 2% for 50 bond lengths, and 1% high and 13% for 53 coordination numbers. No formation energy or thermal conductivity was compared.", "properties": {"density": {"bar": "met", "least_change_taken_as_resolved": "12%"}, "Young's modulus": {"bar": "missed, with an error in a change of 21% (23% among films), against a bar of 11% and 64% for predicting no change", "least_change_taken_as_resolved": "26%"}, "refractive index": {"bar": "missed, with an error in a change of 4.1% among films, against a bar of 3.5% and 19% for predicting no change", "least_change_taken_as_resolved": "7%"}, "dielectric constant κ": {"bar": "missed, with an error in a change of 37% (45% among films), against a bar of 15% and 90% for predicting no change", "least_change_taken_as_resolved": "57%"}, "Tauc gap": {"bar": "missed, with an error in a change of 23%, against a bar of 9% and 39% for predicting no change", "least_change_taken_as_resolved": "26%"}, "mean bond length": {"bar": "missed, with an error in a change of 2.7% among films, against a bar of 2% and 22% for predicting no change", "least_change_taken_as_resolved": "4%"}, "mean coordination number": {"bar": "missed, with an error in a change of 13% (15% among films), against a bar of 10% and 69% for predicting no change", "least_change_taken_as_resolved": "17%"}}}, "atoms_in_the_cell": {"B": 20, "Ge": 13, "O": 62, "Si": 3}, "density_g_per_cm3": 2.803, "youngs_modulus_gpa": 35.098, "mean_coordination": 3.472, "mean_bond_length_angstrom": 1.551, "formation_energy_ev_per_atom": -2.23, "static_dielectric_constant": 4.467, "refractive_index": 1.546, "tauc_gap_ev": 6.154, "bulk_modulus_gpa": 21.435, "shear_modulus_gpa": 14.301, "electronic_dielectric_constant": 2.359, "hse06_gap_between_levels_at_gamma_ev": 6.111, "failures": [], "structure_from_the_learned_potential": {"cubic_cell_side_angstrom": 11.042, "positions_angstrom": {"B": [[2.118, 4.004, 3.244], [6.724, 7.233, 6.167], [9.891, 0.158, 7.403], [9.298, 9.307, 0.522], [6.787, 5.88, 1.808], [9.935, 8.607, 10.009], [10.473, 2.014, 5.891], [9.966, 1.424, 10.553], [3.481, 6.072, 5.789], [3.826, 1.79, 7.049], [1.297, 1.557, 10.399], [9.045, 6.88, 2.733], [0.229, 5.457, 10.216], [5.027, 0.673, 8.886], [5.857, 1.669, 1.183], [5.343, 0.809, 5.375], [3.389, 10.646, 4.643], [3.399, 8.215, 4.333], [6.157, 6.617, 8.474], [7.286, 3.207, 10.867]], "Ge": [[8.41, 5.083, 9.078], [3.54, 0.072, 0.092], [9.272, 2.73, 1.839], [6.873, 2.364, 3.72], [9.096, 7.619, 5.208], [0.033, 8.808, 7.432], [4.888, 5.935, 10.894], [7.756, 0.182, 9.158], [9.837, 4.783, 6.276], [5.771, 5.278, 4.324], [4.385, 8.429, 1.617], [3.252, 3.158, 0.68], [1.522, 6.247, 7.746]], "O": [[10.502, 8.41, 5.837], [1.491, 5.188, 2.959], [9.339, 7.977, 0.071], [0.057, 1.539, 9.803], [4.004, 1.42, 8.356], [9.219, 5.864, 5.072], [4.205, 5.152, 5.063], [10.083, 1.515, 0.883], [5.85, 2.499, 2.318], [4.631, 10.668, 5.233], [7.289, 3.892, 9.69], [0.453, 1.35, 5.282], [8.164, 3.593, 0.81], [4.159, 7.866, 3.251], [2.964, 3.407, 2.355], [8.796, 10.556, 7.939], [6.485, 0.956, 4.666], [10.162, 8.114, 8.796], [6.524, 5.966, 0.474], [0.061, 10.552, 7.42], [3.203, 7.345, 5.358], [8.727, 1.402, 9.954], [3.846, 7.12, 0.604], [9.974, 5.246, 9.817], [2.776, 0.785, 4.298], [8.045, 6.099, 2.25], [6.339, 2.243, 11.025], [6.705, 3.841, 4.648], [4.16, 1.601, 0.799], [2.801, 9.452, 4.391], [5.724, 5.508, 2.593], [3.433, 9.861, 1.275], [0.566, 5.386, 0.494], [1.932, 3.371, 4.43], [8.53, 2.052, 3.252], [2.572, 2.078, 6.625], [8.484, 9.878, 1.43], [7.46, 6.542, 8.904], [4.884, 1.807, 6.176], [1.302, 5.72, 9.393], [6.533, 6.726, 4.916], [1.929, 0.357, 10.564], [5.858, 6.939, 7.172], [8.632, 4.456, 7.469], [6.205, 0.31, 1.394], [8.797, 7.98, 3.533], [2.956, 5.629, 6.976], [10.455, 3.861, 2.369], [7.224, 9.996, 10.28], [9.714, 1.387, 6.841], [1.822, 2.761, 10.792], [1.56, 8.01, 7.673], [6.294, 0.774, 8.399], [7.817, 8.029, 6.349], [10.241, 3.296, 5.507], [4.694, 10.8, 9.869], [6.074, 8.756, 1.313], [4.139, 4.363, 10.888], [10.349, 6.562, 2.484], [0.188, 5.618, 6.851], [10.092, 9.908, 10.561], [5.048, 6.39, 9.23]], "Si": [[0.144, 5.263, 2.044], [1.956, 1.913, 5.118], [6.952, 10.042, 0.853]]}}, "structure_relaxed_by_dft": {"cubic_cell_side_angstrom": 10.983, "positions_angstrom": {"B": [[2.175, 4.017, 3.257], [6.541, 7.333, 6.007], [9.851, 0.16, 7.368], [9.286, 9.33, 0.615], [6.827, 5.864, 1.725], [9.937, 8.59, 10.066], [10.369, 2.006, 5.798], [9.92, 1.444, 10.474], [3.427, 5.977, 5.711], [3.766, 1.771, 7.039], [1.295, 1.584, 10.341], [9.046, 6.862, 2.737], [0.174, 5.435, 10.196], [4.99, 0.659, 8.856], [5.79, 1.619, 1.229], [5.338, 0.81, 5.359], [3.397, 10.573, 4.593], [3.324, 8.11, 4.278], [6.101, 6.534, 8.281], [7.217, 3.143, 10.83]], "Ge": [[8.37, 5.013, 9.095], [3.5, 0.041, 0.1], [9.257, 2.737, 1.825], [6.87, 2.39, 3.726], [8.949, 7.636, 5.228], [0.033, 8.763, 7.461], [4.946, 5.859, 10.771], [7.709, 0.182, 9.13], [9.781, 4.752, 6.248], [5.722, 5.299, 4.205], [4.357, 8.319, 1.586], [3.271, 3.15, 0.698], [1.486, 6.158, 7.625]], "O": [[10.358, 8.382, 5.895], [1.55, 5.201, 2.969], [9.354, 7.982, 0.213], [0.064, 1.591, 9.72], [3.958, 1.421, 8.353], [8.889, 5.865, 5.254], [4.156, 5.094, 4.939], [10.052, 1.515, 0.867], [5.803, 2.475, 2.351], [4.651, 10.602, 5.156], [7.187, 3.856, 9.664], [0.416, 1.347, 5.187], [8.08, 3.562, 0.84], [4.034, 7.701, 3.182], [3.047, 3.446, 2.372], [8.777, 10.482, 7.937], [6.516, 0.999, 4.71], [10.141, 8.072, 8.857], [6.599, 5.987, 0.38], [0.097, 10.51, 7.41], [3.1, 7.252, 5.312], [8.671, 1.432, 9.895], [3.875, 7.044, 0.501], [9.789, 5.311, 10.07], [2.769, 0.77, 4.268], [8.054, 6.079, 2.239], [6.301, 2.15, 0.016], [6.7, 3.901, 4.608], [4.12, 1.557, 0.847], [2.805, 9.38, 4.347], [5.726, 5.467, 2.459], [3.383, 9.744, 1.256], [0.686, 5.468, 0.489], [1.941, 3.354, 4.415], [8.527, 2.07, 3.253], [2.506, 2.033, 6.609], [8.444, 9.897, 1.497], [7.44, 6.409, 8.586], [4.825, 1.779, 6.164], [1.116, 5.512, 9.199], [6.358, 6.829, 4.749], [1.898, 0.366, 10.508], [5.722, 6.957, 7.027], [8.938, 4.218, 7.657], [6.11, 0.26, 1.47], [8.784, 7.964, 3.528], [2.947, 5.514, 6.915], [10.478, 3.861, 2.282], [7.197, 9.946, 10.279], [9.64, 1.369, 6.769], [1.82, 2.776, 10.776], [1.553, 7.928, 7.669], [6.254, 0.759, 8.354], [7.59, 8.191, 6.195], [10.107, 3.285, 5.393], [4.668, 10.714, 9.831], [6.061, 8.662, 1.364], [4.23, 4.268, 10.801], [10.353, 6.534, 2.546], [0.249, 5.664, 6.514], [10.08, 9.913, 10.579], [5.046, 6.268, 9.093]], "Si": [[0.227, 5.279, 2.03], [1.932, 1.889, 5.081], [6.91, 9.974, 0.912]]}}, "run_times": ["melt and quench on the learned potential PET-MAD-S 1.6 (with VASP's single points, to correct its pressure), 6 runs (98 to 103 atoms): 5,694 to 9,894 s each on 4 vCPUs (AMD EPYC).", "r²SCAN+rVV10 relaxation in VASP, 6 runs (98 to 103 atoms): 815 to 1,873 s each on 16 vCPUs (AMD EPYC, Intel Xeon).", "r²SCAN response to a field in VASP, 4 runs (98 atoms): 1,166 to 2,004 s each on 16 vCPUs (AMD EPYC, Intel Xeon).", "r²SCAN response to a field in VASP (again, by damped steps, as the Born charges had missed their sum rule), 3 runs (98 atoms): 1,583 to 6,452 s each on 16 vCPUs (AMD EPYC, Intel Xeon).", "r²SCAN+rVV10 force constants in VASP, 4 runs (98 atoms): 1,018 to 1,600 s each on 16 vCPUs (AMD EPYC, Intel Xeon).", "r²SCAN+rVV10 elastic constants in VASP, 5 runs (98 to 103 atoms): 1,672 to 2,827 s each on 16 vCPUs (AMD EPYC, Intel Xeon).", "HSE06 levels in VASP, 4 runs (98 atoms): 107 to 285 s each on 16 vCPUs (AMD EPYC, Intel Xeon).", "r²SCAN optical spectrum in VASP, 4 runs (98 atoms): 627 to 1,222 s each on 16 vCPUs (AMD EPYC, Intel Xeon).", "r²SCAN+rVV10 elastic constants in VASP, with no result: 2,733 s on 16 vCPUs (AMD EPYC)."]}